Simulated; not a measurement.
{"layers_of": "Cp", "formula": "C5H5", "series": "Only the coverage changes.", "abbreviations": {"Cp": "cyclopentadienyl, C5H5"}, "face": "Cu(111)", "about": "Part of a network of reactions for the thermal atomic layer deposition of Cu on itself. The slab was cut from the crystal at rev-vdW-DF2's lattice (a = 3.608 Å), and is 6.2 Å thick, with its lowest 50% of atoms held. In rev-vdW-DF2's tests of this slab with Cl, CO and an adatom, a finer k-mesh than the energies' moved an energy of adsorption by up to 0.02 eV (1.4%), a wider cell (where the site was the same) by 0.03 eV (2.2%), and more held layers by 0.04 eV (3.0%), where the percentages are of those energies' mean size.", "method": "Plane-wave PAW DFT in our DFT code. rev-vdW-DF2 made the structures and vibrations, from starts that learned potentials proposed, and r²SCAN+rVV10, optB88-vdW and RPBE are single points on those structures. optB88-vdW is close kin to rev-vdW-DF2, so their agreement shows little. RPBE has no dispersion, so it binds large fragments too weakly, to the slab and to each other. A star marks what is adsorbed. Energies are electronic, with no zero-point energy unless they say so. PET-MAD ran with D3 dispersion. The slab is Cu64, with its lowest 32 atoms held, in a cell of 0.90 nm² by 25 Å, with a dipole correction. Its k-mesh is 2×2 shifted for structures and 4×4 shifted for energies, which are extrapolated from a Gaussian smearing of 0.2 eV. Each energy had a search for lower electronic states. rev-vdW-DF2's also tested for a magnet, and the other methods have spin only where it found one. Each layer is the lowest that was found with every copy whole and touching the slab, and with no atom of the slab over about 1.8 Å from its site. It has to repeat with the cell, so an order that doesn't fit is missed. Copies may not come within bonding distance, of about 1.25 single bonds, except by metal, Si or B atoms, or as bare P. Nothing here tests a layer against breaking up, or against a compound of the film. The cell holds only a few copies, and some counts can't pack evenly in it. So where the binding jumps, and by how much, depends on the cell as well as on the ligand. ", "known_errors": ["Against 9 binding energies of H, O and small molecules on Ru, Rh and Ir, derived from measurements, the mean absolute error was 0.33 eV (29% of the mean size) in rev-vdW-DF2, 0.49 (43%) in r²SCAN+rVV10, 0.33 (29%) in optB88-vdW and 0.29 (25%) in RPBE. In rev-vdW-DF2, all of them were too strong. RPBE's error is mostly that of NH₃ and two alkanes, which it binds too weakly or not at all. In rev-vdW-DF2, 7 differences between them of over 0.2 eV (0.61 on average) were 25% off, and 100% had the right sign. So rev-vdW-DF2 missed our pass mark (0.2 eV and 25%, with differences under 50% off and 85% right in sign). Trends between faces are barely tested. No measured case had a halogen, a precursor or a large ligand, or was on Mo or a compound.", "Against the 7 densest layers seen in vacuum on Ru and Rh, the mean absolute error was 0.10 of a layer (17% of the mean size) in rev-vdW-DF2, 0.14 (23%) in r²SCAN+rVV10, 0.10 (17%) in optB88-vdW and 0.08 (14%) in RPBE. Ours end where one more molecule binds by under 30 kT, partly at assumed temperatures, and Cl's and Br's were 56% and 31% too dense in rev-vdW-DF2, though slow sticking may limit the measured ones. Against 2 measured falls of binding with coverage on Ru, the mean absolute error was 0.18 eV (41% of the mean size) in rev-vdW-DF2, 0.15 (34%) in r²SCAN+rVV10, 0.18 (40%) in optB88-vdW and 0.07 (16%) in RPBE. So rev-vdW-DF2 met our pass mark (20% in the layers, and 0.2 eV and 50% in the falls). No measured case was of a large ligand, or on Mo or a compound.", "For 42 random fragments and faces, a search twice as long from another seed differed by 0.010 eV a copy on average over 216 counts (4% of their mean change with coverage), and 0.24 at worst, where no atom of the slab had moved by over 0.8 Å. Where one had, it was 0.037 eV a copy on average over 69 counts (11% of their mean change with coverage), and 0.23 at worst.", "In 54 random cases with no spin in the narrower cells, VASP's r²SCAN+rVV10 gave the changes in a copy's mean energy with coverage within 0.011 eV of this program's on average (2.4% of their mean size), and 0.05 eV at worst."], "search": "At each count the learned potential PET-MAD began 64 to 96 relaxations, of ordered and random arrangements and of changes to the lowest. Another learned potential also ranked the lowest, with short anneals. DFT relaxed up to 4 of each count, and a lower one may exist.", "reaction": "5 CH4(g) → (Cp)* + 7.5 H2(g)", "how_to_read": "A further copy's energy is the mean for those added since the row before. Structures have z from the clean slab's highest atom, and leave out H. Distances between copies leave out H.", "clean_face_in_rev-vdW-DF2": {"sides_Å": [[10.2, 0.0], [-5.1, 8.84]], "repeats_of_its_smallest_cell": 16, "work_function_eV": 5.02, "highest_atoms_Å": "Cu -0.03 1.49 -2.06; Cu -1.30 3.70 -2.06; Cu -2.58 5.91 -2.06; Cu -3.85 8.12 -2.06; Cu 2.52 1.49 -2.06; Cu 1.25 3.70 -2.06; Cu -0.03 5.91 -2.06; Cu -1.30 8.12 -2.06; Cu 5.08 1.49 -2.06; Cu 3.80 3.70 -2.06; Cu 2.52 5.91 -2.06; Cu 1.25 8.12 -2.06; Cu 7.63 1.49 -2.06; Cu 6.35 3.70 -2.06; Cu 5.07 5.91 -2.06; Cu 3.80 8.12 -2.06; Cu 1.24 0.75 0.00; Cu -0.03 2.96 0.00; Cu -1.31 5.17 0.00; Cu -2.58 7.38 0.00; Cu 3.80 0.75 0.00; Cu 2.52 2.96 0.00; Cu 1.24 5.17 0.00; Cu -0.03 7.38 0.00; Cu 6.35 0.75 0.00; Cu 5.07 2.96 0.00; Cu 3.80 5.17 0.00; Cu 2.52 7.38 0.00; Cu 8.90 0.75 0.00; Cu 7.62 2.96 0.00; Cu 6.35 5.17 0.00; Cu 5.07 7.38 0.00"}, "layers": [{"copies": 1, "per_nm²": 1.1, "each_further_copy_eV": {"rev-vdW-DF2": 5.21, "r²SCAN+rVV10": 5.57, "optB88-vdW": 5.2, "RPBE": 6.96, "range": "1.76 eV, 31% of their mean size (0.37 eV without RPBE)", "signs": "agree"}, "in_rev-vdW-DF2": {"copies_by_their_bonds": {"C to 1 Cu (×3)": 1}, "bonds_to_the_slab_Å": {"C–Cu": "2.18 to 2.27"}, "mean_bader_charge_e": -0.28, "work_function_eV": 4.28, "largest_move_of_a_slab_atom_Å": 0.12, "structure_Å": "C 4.82 7.23 2.21; C 4.62 5.81 2.24; C 3.22 5.55 2.25; C 2.54 6.82 2.25; C 3.52 7.84 2.24"}}, {"copies": 2, "per_nm²": 2.2, "each_further_copy_eV": {"rev-vdW-DF2": 5.45, "r²SCAN+rVV10": 5.88, "optB88-vdW": 5.39, "RPBE": 7.31, "range": "1.92 eV, 32% of their mean size (0.49 eV without RPBE)", "signs": "agree"}, "mean_of_all_copies_eV": {"rev-vdW-DF2": 5.33, "r²SCAN+rVV10": 5.72, "optB88-vdW": 5.3, "RPBE": 7.13}, "in_rev-vdW-DF2": {"copies_by_their_bonds": {"C to 1 Cu (×3)": 2}, "bonds_to_the_slab_Å": {"C–Cu": "2.23 to 2.30"}, "to_the_nearest_other_copy_Å": "3.69", "mean_bader_charge_e": -0.35, "work_function_eV": 4.02, "largest_move_of_a_slab_atom_Å": 0.11, "structure_Å": "C -0.72 1.04 2.26; C -2.11 1.32 2.28; C -2.30 2.74 2.28; C -0.99 3.33 2.29; C -0.02 2.30 2.27; C -0.52 9.03 2.29; C -0.33 7.61 2.29; C -1.63 7.01 2.30; C -2.61 8.04 2.28; C -1.91 9.30 2.28"}}, {"copies": 3, "per_nm²": 3.3, "each_further_copy_eV": {"rev-vdW-DF2": 5.67, "r²SCAN+rVV10": 6.17, "optB88-vdW": 5.56, "RPBE": 7.64, "range": "2.08 eV, 33% of their mean size (0.61 eV without RPBE)", "signs": "agree"}, "mean_of_all_copies_eV": {"rev-vdW-DF2": 5.44, "r²SCAN+rVV10": 5.87, "optB88-vdW": 5.38, "RPBE": 7.3}, "in_rev-vdW-DF2": {"copies_by_their_bonds": {"C to 1 Cu (×3)": 2, "C to 1 Cu (×2)": 1}, "bonds_to_the_slab_Å": {"C–Cu": "2.21 to 2.34"}, "to_the_nearest_other_copy_Å": "3.45 to 3.53", "mean_bader_charge_e": -0.37, "work_function_eV": 4.13, "largest_move_of_a_slab_atom_Å": 0.15, "structure_Å": "C -2.36 7.09 2.37; C -2.02 8.34 2.95; C -0.62 8.44 3.01; C -0.05 7.26 2.47; C -1.12 6.40 2.09; C 9.85 1.30 2.25; C 8.60 0.64 2.26; C 7.58 1.63 2.31; C 8.19 2.91 2.31; C 9.62 2.71 2.25; C 2.51 4.56 2.27; C 3.73 5.29 2.29; C 4.81 4.35 2.31; C 4.26 3.05 2.27; C 2.83 3.17 2.23"}}, {"copies": 4, "per_nm²": 4.4, "each_further_copy_eV": {"rev-vdW-DF2": 7.32, "r²SCAN+rVV10": 7.92, "optB88-vdW": 7.21, "RPBE": 9.3, "range": "2.09 eV, 26% of their mean size (0.71 eV without RPBE)", "signs": "agree"}, "mean_of_all_copies_eV": {"rev-vdW-DF2": 5.91, "r²SCAN+rVV10": 6.38, "optB88-vdW": 5.84, "RPBE": 7.8}, "in_rev-vdW-DF2": {"copies_by_their_bonds": {"C to 1 Cu (×2)": 1, "C to 1 Cu (×3)": 1, "C to 1 Cu": 1, "C to 1 Cu (×5)": 1}, "bonds_to_the_slab_Å": {"C–Cu": "2.15 to 2.38"}, "to_the_nearest_other_copy_Å": "3.09 to 3.24", "mean_bader_charge_e": -0.35, "work_function_eV": 4.5, "largest_move_of_a_slab_atom_Å": 0.16, "structure_Å": "C 7.85 5.44 3.25; C 8.60 4.72 2.28; C 8.22 3.32 2.41; C 7.28 3.24 3.47; C 7.05 4.54 3.96; C 0.19 -1.49 2.32; C -0.63 -0.64 3.10; C -0.04 0.62 3.18; C 1.17 0.60 2.45; C 1.35 -0.73 1.93; C 3.14 5.19 3.61; C 3.82 4.39 2.69; C 2.85 3.49 2.09; C 1.57 3.81 2.68; C 1.76 4.85 3.59; C 5.06 -1.16 2.16; C 6.48 -1.01 2.08; C 6.77 0.39 2.05; C 5.53 1.10 2.09; C 4.48 0.15 2.17"}}], "denser_layers": "With 5 copies PET-MAD's relaxations left no such layer: two copies came within bonding distance (30 starts); a copy rose out of contact with the slab (2 starts). DFT didn't try that count. So the last row is where the search ended, and a real layer may saturate before or after it.", "whether_the_methods_agree_on_further_copies": {"margin_eV": 0.05, "on_each_member's_sign": {"agree": 4, "disagree": 0}, "on_each_pair's_order": {"agree": 6, "disagree": 0}}, "run_times": ["a search for a fragment's layers with the learned potential PET-MAD (124 atoms): 1,735 s on 16 vCPUs (AMD EPYC).", "anneals by molecular dynamics, and relaxations with a learned potential, and not DFT, 4 runs (74 to 104 atoms): 103 to 144 s each on one shared H100.", "relaxations with a learned potential, and not DFT, 4 runs (74 to 104 atoms): 2 to 4 s each on one shared H100.", "rev-vdW-DF2 relaxation of a slab in our DFT code, 15 runs (64 to 104 atoms): 33 to 1,451 s each on 16 vCPUs (AMD EPYC, Intel Xeon).", "rev-vdW-DF2 single point on a slab in our DFT code, with a search for lower electronic states, 6 runs (64 to 104 atoms): 22 to 526 s each on 16 vCPUs (AMD EPYC, Intel Xeon).", "r²SCAN+rVV10 single point on a slab in our DFT code, with a search for lower electronic states, 5 runs (64 to 104 atoms): 210 to 457 s each on 16 vCPUs (AMD EPYC, Intel Xeon).", "optB88-vdW single point on a slab in our DFT code, with a search for lower electronic states, 5 runs (64 to 104 atoms): 73 to 449 s each on 16 vCPUs (AMD EPYC, Intel Xeon).", "RPBE single point on a slab in our DFT code, with a search for lower electronic states, 5 runs (64 to 104 atoms): 47 to 82 s each on 16 vCPUs (AMD EPYC, Intel Xeon)."]}